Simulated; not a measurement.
{"formula": "MnIn4SnS8", "space_group": "R3m", "property": "orbital make-up of the electronic states", "method": {"name": "r²SCAN, with Löwdin's projections of the states", "program": "our DFT code", "known_error": "In our tests on 61 crystals, our DFT code and VASP agreed within 0.05 eV on a centre and 1 point on a share nine times in ten, but another choice of orbitals often changes a share by 10 to 60% of itself, and typically moves a centre by 0.1 eV, or by 0.3 for an early metal's d and 0.7 for a metal's p."}, "notes": ["Our DFT code projects the states on free atoms' orbitals, made orthogonal by Löwdin's method, and our own script averages over energy, so counts and shares are approximate.", "A shell's centre is the mean energy of the middle 80% of its filled states, over all its element's atoms, and its marks are the means around their 10% and 90% points. Its count includes its share of the bonds, so a formally empty shell has one too.", "Energies are from the Fermi level, and states are counted down to −12 eV, or −17 for In 5s, In 5p, Sn 5s, Sn 5p and S 3p. A shell may have gaps between its marks, so its centre is a mean and needn't be a level. Weight in a distant band can pull a mark far out, and the centre too.", "Densities of states are of both spins, and are converged to about 5%, except beside narrow peaks and in dips. Those at the Fermi level are averaged over about 0.1 eV, so beside a steep edge they take in its tail.", "The rest of the states lies in shells that aren't named, such as most elements' outer s, or in no orbital, as between the atoms. Most metals' empty p shells aren't projected on, so their neighbours' counts and shares take in part of that weight.", "These states are calculated without spin–orbit coupling, which would split In 5p and Sn 5p.", "The remaining notes are on the crystal's structure and ground state.", "Without a U, r²SCAN can turn an insulating sulfide or selenide with moments into a metal, as r²SCAN did GaV₄S₈ in our tests, though most such metals had no gap in HSE06 either.", "r²SCAN can give a metal moments that are too large, or that the real one lacks, and can choose the wrong order."], "caution": "The crystal's structure or ground state is in some doubt; see the notes after the results.", "structure": {"cell": {"a": 7.693, "c": 18.889}, "sites": [["Mn", "3a", 0, 0, 0], ["In", "3a", 0, 0, 0.3669], ["In", "9b", 0.1572, 0.8428, 0.8292], ["Sn", "3a", 0, 0, 0.5362], ["S", "3a", 0, 0, 0.2329], ["S", "3a", 0, 0, 0.7519], ["S", "9b", 0.1537, 0.8463, 0.0807], ["S", "9b", 0.1816, 0.8184, 0.5836]], "relaxed_in": "r²SCAN", "starting_structure": "a calculated one from the Alexandria database"}, "values": {"filled_shells": {"Mn 3d": {"electrons_per_atom": 5.3, "centre_eV": -3.66, "lower_mark_eV": -5.1, "upper_mark_eV": -1.8}, "In 5s": {"electrons_per_atom": 0.9, "centre_eV": -7.33, "lower_mark_eV": -13.9, "upper_mark_eV": -4.6}, "In 5p": {"electrons_per_atom": 1.5, "centre_eV": null, "lower_mark_eV": null, "upper_mark_eV": -3.1}, "Sn 5s": {"electrons_per_atom": 1.7, "centre_eV": -6.19, "lower_mark_eV": -10.7, "upper_mark_eV": -1.1}, "Sn 5p": {"electrons_per_atom": 1.7, "centre_eV": null, "lower_mark_eV": null, "upper_mark_eV": -1.5}, "S 3p": {"electrons_per_atom": 4.7, "centre_eV": -3.82, "lower_mark_eV": -6.6, "upper_mark_eV": -2.1}}, "states_at_the_fermi_level_per_eV_per_atom": 0.077, "mean_states_per_eV_per_atom_in_ranges_from_the_fermi_level": {"−1.5 to 0 eV": 0.12, "−0.3 to 0 eV": 0.069, "0 to 0.3 eV": 0.058, "0 to 1.5 eV": 0.28}, "shares_at_the_fermi_level_percent": {"S 3p": 44, "In 5s": 14, "Sn 5s": 12, "Mn 3d": 11, "Sn 5p": 6, "In 5p": 4, "the rest": 9}, "states_at_the_fermi_level_per_eV_per_atom_of_its_element": {"Mn 3d": 0.12, "In 5s": 0.037, "In 5p": 0.012, "Sn 5s": 0.13, "Sn 5p": 0.069, "S 3p": 0.059}}, "ground_state": {"method": "r²SCAN", "program": "our DFT code", "energy_above_hull_meV_per_atom": 64, "magnetic_order": "ferromagnetic"}, "notes_on_the_results": {"notes": ["Part of In 5p lies far down, among the s bands, which pull its lower mark down to −14.2 eV, and can pull its centre too, which comes out at −7.37 eV, so neither is given as a value.", "Part of Sn 5p lies far down, among the s bands, which pull its lower mark down to −13.7 eV, and can pull its centre too, which comes out at −5.45 eV, so neither is given as a value.", "Within 1.5 eV of the Fermi level the density of states, per eV and atom and averaged over about 0.1 eV, is highest (0.54) at +1.35 eV. Within 1.5 eV of the Fermi level it is lowest (0.044) at −0.80 eV.", "The remaining notes are on the crystal's structure and ground state.", "The crystal's relaxation moved far from the starting structure."]}, "run_times": {"this_property": ["Our DFT code, r²SCAN single point with density of states (14 atoms, 6×6×6 k-mesh, 11×11×11 k-mesh for the density of states, spin-polarised): 1.8 min on 16 vCPUs (AMD EPYC)."]}}